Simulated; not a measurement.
{"formula": "Ba2MgBi2", "space_group": "Cmc2_1", "property": "band gap", "method": {"name": "HSE06, without phonons or spin–orbit coupling, but for the values that name the coupling", "program": "dft", "known_error": "In our tests on 56 compounds of Tl, Pb or Bi, HSE06 without spin–orbit coupling missed the measured gap by 0.5 eV on average, and was usually too wide."}, "notes": ["The change that spin–orbit coupling makes to the gap is from HSE06 made self-consistent with it.", "The gap with the coupling is the one to compare with measurement.", "In our tests on 16 gaps under 4 eV, HSE06 with the coupling was 0.2 eV narrower than measured on average, and it can be 1 eV narrower in an ionic crystal.", "The remaining notes are on the crystal's structure and ground state.", "The ground state's two gaps alone don't show whether spin–orbit coupling has inverted the bands."], "caution": "Some of these results are doubtful; see the notes after them.", "values": {"band_gap_eV": 0.95, "gap_type": "direct", "valence_top_at": "Γ", "conduction_bottom_at": "Γ", "least_direct_gap_eV": 0.95, "band_gap_with_spin_orbit_eV": 0.46, "least_direct_gap_with_spin_orbit_eV": 0.46}, "structure": {"cell": {"a": 4.996, "b": 18.659, "c": 8.538}, "sites": [["Ba", "4a", 0, 0.0325, 0], ["Ba", "4a", 0, 0.205, 0.3254], ["Mg", "4a", 0, 0.4076, 0.148], ["Bi", "4a", 0, 0.1686, 0.7278], ["Bi", "4a", 0, 0.4372, 0.7929]], "relaxed_in": "r²SCAN+rVV10", "starting_structure": "a calculated one from the Open Quantum Materials Database"}, "ground_state": {"method": "r²SCAN+rVV10", "program": "dft", "energy_above_hull_meV_per_atom": 0, "band_gap_eV": 0.85, "band_gap_with_spin_orbit_eV": 0.43, "magnetic_order": "none"}, "notes_on_the_results": {"notes": ["In so narrow a gap the coupling may have inverted the bands, which this calculation doesn't check."]}, "run_times": {"this_property": ["HSE06 single point with band energies (10 atoms, 48 k-points, bands at 2 k-points): 40 s on 32 vCPUs (AMD EPYC).", "HSE06 single point with band energies, 2 runs (10 atoms): 35 s (12 k-points, bands at 4 k-points) and 46 s (36 k-points, bands at 3 k-points) on 16 vCPUs (AMD EPYC).", "HSE06+SOC single point (10 atoms, 36 k-points): 3.1 min on 16 vCPUs (AMD EPYC).", "Together these used 93 vCPU-minutes."]}}